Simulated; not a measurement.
{"series": "Loss of an alkene from NEt2 in M(NEt2), in the gas", "what_changes": "the central atom, M", "about": "These values are gathered from the members' own records, and the series may have further members that aren't given here. A pair of members is compared in the methods that have both. The methods disagree on it if two put it in opposite orders, each by more than any stated margin, and it's otherwise too close to tell if one is within that margin. Signs are counted likewise. A percentage is null where the mean size is within the margin. Agreement between methods doesn't show that they're right.", "quantities": [{"quantity": "the reaction's enthalpy at 298 K, in kJ/mol", "methods_and_checks": ["Single points, in Gaussian bases, on PBE0-D3(BJ) structures, with shared vibrational and spin–orbit terms. CCSD(T) is in a triple-zeta basis, with MP2's correction to quadruple zeta. A member may never have been made. The check that follows covers only the members that are marked as within it. On 16 measured enthalpies of reductive elimination (of H2, CH4, SiH4 or a halogen, mostly from groups 13 and 14), ωB97M-V is off by a mean of 11 kJ/mol (3.7%), and passes the marks that were set beforehand."], "members": [{"member": "Li(NEt2)", "ωB97M-V": 84.4, "PBE0-D3(BJ)": 100.9, "r²SCAN-D4": 92.2, "ωB97M(2)": 86.8, "CCSD(T)": 81.2}, {"member": "Cu(NEt2)", "note": "The DFT code warned of the saddle in ωB97M-V (changed spin), so that method's value is less sure. Its own record has more doubts.", "ωB97M-V": 80.3, "PBE0-D3(BJ)": 94.7, "r²SCAN-D4": 88.6, "ωB97M(2)": 84.3, "CCSD(T)": 82.3}, {"member": "Ag(NEt2)", "note": "The DFT code warned of the saddle in ωB97M-V (changed spin), so that method's value is less sure. Its own record has more doubts.", "ωB97M-V": 83.2, "PBE0-D3(BJ)": 97.5, "r²SCAN-D4": 92.2, "ωB97M(2)": 86.7, "CCSD(T)": 81.9}, {"member": "Ga(NEt2)", "ωB97M-V": 77.9, "PBE0-D3(BJ)": 93.6, "r²SCAN-D4": 86.4, "ωB97M(2)": 80.6, "CCSD(T)": 75.5}, {"member": "In(NEt2)", "ωB97M-V": 81.3, "PBE0-D3(BJ)": 96.6, "r²SCAN-D4": 89.8, "ωB97M(2)": 84.6, "CCSD(T)": 79.3}], "agreement": {"margin": 4.0, "all methods": {"on_each_member's_sign": {"agree": 5, "disagree": 0}, "on_each_pair's_order": {"agree": 1, "disagree": 0, "too_close_to_tell": 9}}, "PBE0-D3(BJ) against ωB97M-V": {"on_each_member's_sign": {"agree": 5, "disagree": 0}, "on_each_pair's_order": {"agree": 2, "disagree": 0, "too_close_to_tell": 8}, "mean_difference": 15.2, "mean_absolute_difference_as_percent_of_the_mean_size": 18.7, "mean_absolute_difference_in_changes_between_members_as_percent_of_their_mean_size": null}, "r²SCAN-D4 against ωB97M-V": {"on_each_member's_sign": {"agree": 5, "disagree": 0}, "on_each_pair's_order": {"agree": 2, "disagree": 0, "too_close_to_tell": 8}, "mean_difference": 8.42, "mean_absolute_difference_as_percent_of_the_mean_size": 10.3, "mean_absolute_difference_in_changes_between_members_as_percent_of_their_mean_size": null}, "ωB97M(2) against ωB97M-V": {"on_each_member's_sign": {"agree": 5, "disagree": 0}, "on_each_pair's_order": {"agree": 2, "disagree": 0, "too_close_to_tell": 8}, "mean_difference": 3.18, "mean_absolute_difference_as_percent_of_the_mean_size": 3.9, "mean_absolute_difference_in_changes_between_members_as_percent_of_their_mean_size": null}, "CCSD(T) against ωB97M-V": {"on_each_member's_sign": {"agree": 5, "disagree": 0}, "on_each_pair's_order": {"agree": 2, "disagree": 0, "too_close_to_tell": 8}, "mean_difference": -1.38, "mean_absolute_difference_as_percent_of_the_mean_size": 2.7, "mean_absolute_difference_in_changes_between_members_as_percent_of_their_mean_size": null}}}, {"quantity": "the saddle point's enthalpy over the separate reactants at 298 K, in kJ/mol", "methods_and_checks": ["Single points, in Gaussian bases, on PBE0-D3(BJ) structures, with shared vibrational and spin–orbit terms. CCSD(T) is in a triple-zeta basis, with MP2's correction to quadruple zeta. A member may never have been made. The check that follows covers only the members that are marked as within it. A check on 9 measured activation energies (of β-hydride elimination from alkyls of B, Al and Ga, and of the decay of SiH4, Si2H6 and GeH4) missed its marks, as only 5 gave a saddle in PBE0. With ωB97M-V added for such saddles, 9 of the same cases give one, and ωB97M-V is off by a mean of 10 kJ/mol (6.3%), and most on Si2H6, whose saddle lies under its products. Its changes between like molecules are 83% off, and too few are clear for a verdict."], "members": [{"member": "Cu(NEt2)", "note": "The DFT code warned of the saddle in ωB97M-V (changed spin), so that method's value is less sure. The DFT code warned of the saddle in ωB97M(2) (changed spin), so that method's value is less sure. The DFT code warned of the saddle in r²SCAN-D4 (changed spin, unstable start), so that method's value is less sure.", "ωB97M-V": 235.6, "PBE0-D3(BJ)": 211.6, "r²SCAN-D4": 200.7, "ωB97M(2)": 233.3, "CCSD(T)": 222.1}, {"member": "Ag(NEt2)", "note": "The DFT code warned of the saddle in ωB97M-V (changed spin), so that method's value is less sure. The DFT code warned of the saddle in ωB97M(2) (changed spin), so that method's value is less sure. The DFT code warned of the saddle in r²SCAN-D4 (changed spin, unstable start), so that method's value is less sure.", "ωB97M-V": 224.6, "PBE0-D3(BJ)": 198.2, "r²SCAN-D4": 189.0, "ωB97M(2)": 220.6, "CCSD(T)": 206.8}, {"member": "Ga(NEt2)", "ωB97M-V": 277.5, "PBE0-D3(BJ)": 266.7, "r²SCAN-D4": 264.1, "ωB97M(2)": 279.1, "CCSD(T)": 275.5}], "agreement": {"margin": 4.0, "all methods": {"on_each_member's_sign": {"agree": 3, "disagree": 0}, "on_each_pair's_order": {"agree": 3, "disagree": 0}}, "PBE0-D3(BJ) against ωB97M-V": {"on_each_member's_sign": {"agree": 3, "disagree": 0}, "on_each_pair's_order": {"agree": 3, "disagree": 0}, "mean_difference": -20.4, "mean_absolute_difference_as_percent_of_the_mean_size": 8.3, "mean_absolute_difference_in_changes_between_members_as_percent_of_their_mean_size": 29.5}, "r²SCAN-D4 against ωB97M-V": {"on_each_member's_sign": {"agree": 3, "disagree": 0}, "on_each_pair's_order": {"agree": 3, "disagree": 0}, "mean_difference": -28.0, "mean_absolute_difference_as_percent_of_the_mean_size": 11.4, "mean_absolute_difference_in_changes_between_members_as_percent_of_their_mean_size": 42.0}, "ωB97M(2) against ωB97M-V": {"on_each_member's_sign": {"agree": 3, "disagree": 0}, "on_each_pair's_order": {"agree": 3, "disagree": 0}, "mean_difference": -1.57, "mean_absolute_difference_as_percent_of_the_mean_size": 1.1, "mean_absolute_difference_in_changes_between_members_as_percent_of_their_mean_size": 10.6}, "CCSD(T) against ωB97M-V": {"on_each_member's_sign": {"agree": 3, "disagree": 0}, "on_each_pair's_order": {"agree": 3, "disagree": 0}, "mean_difference": -11.1, "mean_absolute_difference_as_percent_of_the_mean_size": 4.5, "mean_absolute_difference_in_changes_between_members_as_percent_of_their_mean_size": 29.9}}}]}